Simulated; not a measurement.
{"formula": "FeS2", "space_group": "Pa-3", "property": "the elastic constants, and the bulk, shear and Young's moduli", "method": {"name": "small strains, starting from the crystal as relaxed in revPBE+D3", "program": "our DFT code", "run_in": "revPBE+D3", "as_run": ["Our DFT code strained the relaxed crystal, in revPBE+D3."], "in_general": "The cell is strained slightly along each independent direction, its atoms are relaxed, and the elastic constants are read from the stresses, in the ground state's own method and magnetic order. The moduli are Hill's means for a dense polycrystal at 0 K. They say how a perfect crystal gives at first, and nothing of when it yields or breaks. Our DFT code, VASP or ABINIT gives the forces and stresses, and our own scripts fit the constants to them. Outside our DFT code they also relax the atoms, and they correct VASP's stress for its cutoff."}, "notes": ["Our DFT code strained the relaxed crystal, in revPBE+D3."], "values": {"bulk_modulus_in_GPa": 176, "shear_modulus_in_GPa": 154, "Young's_modulus_in_GPa": 357}, "structure": {"cell": {"a": 5.321}, "sites": [["Fe", "4a", 0, 0, 0], ["S", "8c", 0.3824, 0.3824, 0.3824]], "relaxed_in": "revPBE+D3", "starting_structure": "a measured one from the Crystallography Open Database"}, "notes_on_the_results": {"notes": ["Elastic constants in GPa (atoms relaxed under strains of about 1%): C₁₁ = 454, C₁₂ = 36.7, C₄₄ = 125.", "A polycrystal, by Hill's mean: bulk modulus 176 GPa, shear modulus 154 GPa, Young's modulus 357 GPa, Poisson's ratio 0.16."]}, "run_times": {"this_calculation": ["Our DFT code, revPBE+D3 relaxation in a fixed cell for the elastic constants, 2 runs (12 atoms, 13×13×13 k-mesh, 4 steps): 89 s to 1.8 min each on 16 vCPUs (Intel Xeon)."]}}